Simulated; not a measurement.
{"formula": "Au2ScO4", "space_group": "C2/c", "property": "electric field gradients and quadrupole couplings", "method": {"name": "r²SCAN", "program": "dft", "known_error": "These runs use the DFT code's usual PAW data, as the ground state did."}, "notes": ["The gradients are for atoms at rest. Vzz is the tensor's principal value of largest size. A coupling is the size of eQVzz/h, for the isotope's tabulated quadrupole moment Q (Stone, IAEA, INDC(NDS)-0833, 2021). A site's number counts its element's sites in the structure's order.", "Spin–orbit coupling is left out, which can move the gradients at and beside Au. In our tests it moved some heavy elements' by next to nothing, and Bi's in Bi₂Se₃ by over half.", "The gradients are those of the magnetic state, whose order, uneven filling of the orbitals or slight distortion can give a site a gradient or an asymmetry that the structure's symmetry forbids. Where it makes a site's atoms differ, the largest is given. An NQR line leaves out the hyperfine field of that order, which would split it.", "The remaining notes are on the crystal's structure and ground state.", "r²SCAN can choose the wrong magnetic order, or give one to a crystal that really has none."], "caution": "Some of these results are doubtful; see the notes after them.", "values": {"sites": {"Au1": {"Vzz_1e21_V_per_m2": -14.9, "asymmetry": 0.92, "Vzz_axis": "at 38° to its shortest bond (to O)", "isotope": "197Au", "quadrupole_coupling_size_MHz": 198, "highest_NQR_line_MHz": 112}, "Au2": {"Vzz_1e21_V_per_m2": -12.6, "asymmetry": 0.1, "Vzz_axis": "at 30° to its shortest bond (to O)", "isotope": "197Au", "quadrupole_coupling_size_MHz": 166, "highest_NQR_line_MHz": 83.3}, "Sc": {"Vzz_1e21_V_per_m2": 2.4, "asymmetry": 0.75, "isotope": "45Sc", "quadrupole_coupling_size_MHz": 12.8, "highest_NQR_line_MHz": 2.57}, "O1": {"Vzz_1e21_V_per_m2": -9.43, "asymmetry": 0.82, "isotope": "17O", "quadrupole_coupling_size_MHz": 5.83, "highest_NQR_line_MHz": 1.59}, "O2": {"Vzz_1e21_V_per_m2": -9.13, "asymmetry": 0.86, "isotope": "17O", "quadrupole_coupling_size_MHz": 5.65, "highest_NQR_line_MHz": 1.53}}}, "structure": {"cell": {"a": 8.04, "b": 9.795, "c": 5.752, "beta": 132.81}, "sites": [["Au", "4a", 0, 0, 0], ["Au", "4c", 0.25, 0.25, 0], ["Sc", "4e", 0, 0.3741, 0.25], ["O", "8f", 0.1666, 0.4281, 0.0788], ["O", "8f", 0.1848, 0.184, 0.2613]], "relaxed_in": "r²SCAN", "starting_structure": "a guess, made by putting other elements into another crystal's structure, and relaxing or resizing it with learned potentials"}, "ground_state": {"method": "r²SCAN", "program": "dft", "energy_above_hull_meV_per_atom": 131, "magnetic_order": "antiferromagnetic"}, "notes_on_the_results": {"notes": ["By Löwdin's projections in the DFT code, Au1's d orbitals hold 9.35 electrons, and dxy + dx²−y² − (dxz + dyz)/2 − dz² is +0.25, with z along the axis of Vzz; Au2's d orbitals hold 9.05 electrons, and dxy + dx²−y² − (dxz + dyz)/2 − dz² is +0.37, with z along the axis of Vzz. These counts move charge from anions to cations, so they compare only between sites with like neighbours, and to about 0.03 electron. A positive imbalance makes Vzz more positive, but uneven p orbitals, which aren't counted, often outweigh it.", "The gradient at Au1 and Au2 is less sure than the known error says. Those of linear gold(I) were 11 to 38% too small, and those of square-planar gold(III) up to 1.9 mm/s off, most of all where the measured one is near zero.", "Where the asymmetry is near 1, Vzz's sign and axis say little.", "The remaining notes are on the crystal's structure and ground state.", "Without a U, the gap in r²SCAN of a compound with moments on an open d shell can be several times too narrow."]}, "run_times": {"this_property": ["r²SCAN single point with electric field gradients (28 atoms, 126 k-points, spin-polarised): 78 s on 16 vCPUs (Intel Xeon).", "r²SCAN single point (28 atoms, 126 k-points, spin-polarised): 85 s on 16 vCPUs (Intel Xeon).", "Together these used 43 vCPU-minutes."]}}